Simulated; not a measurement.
{"formula": "AgCdVO4", "space_group": "Pnma", "property": "band gap under pressure", "method": {"name": "r²SCAN, from cells of slightly less and more volume with the shape and atoms relaxed, at 0 K", "program": "dft", "known_error": "In our tests of r²SCAN on nine mostly stiff crystals without moments, the gap's dE/d ln V was on average 1.0 eV from the measured one and its dE/dP 7 meV per GPa, though a soft crystal's error per GPa can be many times that."}, "notes": ["The remaining notes are on the crystal's structure and ground state.", "r²SCAN puts Cu's and Ag's filled d levels too high, so such a compound's gap is typically 0.8 to 1.5 eV too narrow, and can close."], "values": {"gap_slope_with_pressure_meV_per_GPa": 10.5, "gap_slope_with_log_volume_eV": -1.1, "least_direct_gap_slope_with_log_volume_eV": -1.29, "hydrostatic_bulk_modulus_GPa": 105}, "structure": {"cell": {"a": 9.849, "b": 6.988, "c": 5.445}, "sites": [["Ag", "4c", 0.1496, 0.25, 0.4962], ["Cd", "4a", 0, 0, 0], ["V", "4c", 0.3217, 0.25, 0.0106], ["O", "4c", 0.1442, 0.25, 0.0556], ["O", "4c", 0.3744, 0.25, 0.706], ["O", "8d", 0.117, 0.5536, 0.6545]], "relaxed_in": "r²SCAN", "starting_structure": "a measured one from the Crystallography Open Database"}, "ground_state": {"method": "r²SCAN", "program": "dft", "energy_above_hull_meV_per_atom": 0, "band_gap_eV": 2.38, "magnetic_order": "none"}, "notes_on_the_results": {"notes": ["With 2% less and more volume (steps of 0.02 in ln V), and the shape and atoms relaxed, the pressure changes by +2.21 and −1.99 GPa, which is a bulk modulus of 105 GPa. Each 1% of volume changes a by 0.34%, b by 0.31% and c by 0.35%.", "The r²SCAN gap changes by +23 meV when squeezed and by −21 meV when stretched, so dE/d ln V is −1.10 eV and dE/dP is 10.5 meV per GPa.", "The least direct gap changes by +27 meV when squeezed and by −25 meV when stretched, so its dE/d ln V is −1.29 eV and its dE/dP is 12.4 meV per GPa."]}, "run_times": {"this_property": ["r²SCAN relaxation in a fixed cell, 6 runs (28 atoms, 108 k-points): from 13 s (2 steps) to 44 s (5 steps) on 16 vCPUs, summing to 2.8 min.", "r²SCAN single point with band energies, 3 runs (28 atoms, 36 k-points, bands at 29 k-points): 10 to 15 s each on 16 vCPUs (AMD EPYC), summing to 35 s.", "Together these used 54 vCPU-minutes."]}}